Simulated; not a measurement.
{"formula": "YPd2Sn2", "space_group": "I4/mmm", "property": "relaxed structure and formation energy", "method": {"name": "r²SCAN", "program": "dft", "known_error": "On alloys and other crystals with few anions or none in our tests, it missed measured formation enthalpies by 0.05 eV per atom and volumes by 1.5% on average. Its competing phases and elements may have used any of our builds. Put on one zero, their energies agreed within 0.13 meV per atom in nine of ten, but about one magnetic run in fifty ended in another state."}, "notes": ["A learned potential took the relaxation's first steps, and DFT finished it. No distortion of lower symmetry was looked for, except any that an order of spins or orbitals brings, so the crystal may be unstable against one.", "The values with spin–orbit coupling rest on a further run, with no atom moved. All the others leave it out.", "The hull is built from a list of measured and predicted phases of these elements, in the same method. Most of those were relaxed by a learned potential and then loosely by DFT, which in a few left the potential's cell as it was.", "In our tests the cohesive energies of 22 transition metals missed by 0.4 eV per atom on average, and a compound carries its elements' errors in proportion.", "The states at the Fermi level are averaged over about 0.1 eV.", "The formation energy is relative to hcp Y (ferromagnetic in r²SCAN, unlike the real metal; the moments lower that metal by about 40 meV per Y atom), fcc Pd (ferromagnetic in r²SCAN, unlike the real metal; the moments lower that metal by about 10 meV per Pd atom) and grey Sn.", "r²SCAN puts grey tin, the reference for Sn, about 0.1 eV per atom too far below white tin, the metal (against the real difference in Mehl et al., arXiv:2010.07168). So a metal's formation energy can be about 0.1 eV too high for each Sn atom, as our fit to measured intermetallics also finds, with a wide scatter. That changes its energy above the hull only where elemental Sn is a competing phase."], "structure": {"cell": {"a": 4.493, "c": 10.856}, "sites": [["Y", "2a", 0, 0, 0], ["Pd", "4d", 0, 0.5, 0.25], ["Sn", "4e", 0, 0, 0.3735]], "relaxed_in": "r²SCAN", "before_relaxation": {"source": "a calculated one from the Alexandria database", "space_group": "I4/mmm", "cell": {"a": 4.523, "c": 10.924}, "sites": [["Y", "2a", 0, 0, 0], ["Pd", "4d", 0, 0.5, 0.25], ["Sn", "4e", 0, 0, 0.3739]]}}, "values": {"formation_energy_eV_per_atom": -0.691, "energy_above_hull_meV_per_atom": 104, "cohesive_energy_eV_per_atom": 4.46, "band_gap_eV": 0.0, "states_at_fermi_level_per_eV_per_atom": 0.49, "unenhanced_sommerfeld_coefficient_mJ_per_K2_per_mol_of_atoms": 1.16, "density_g_per_cm3": 8.17, "volume_Å3_per_atom": 21.92, "magnetic_order": "none", "formation_energy_with_spin_orbit_eV_per_atom": -0.687, "band_gap_with_spin_orbit_eV": 0.0, "states_at_fermi_level_with_spin_orbit_per_eV_per_atom": 0.49, "dimensions_of_bonding": 3, "is_polar": false, "nearest_neighbours_Å": {"Pd–Sn": 2.62, "Y–Sn": 3.46}, "neighbours": {"Y": "8 Sn at 3.46 Å and 8 Pd at 3.52 Å [2 more Sn at 4.05 Å]", "Pd": "4 Sn at 2.62 Å, 4 Pd at 3.18 Å and 4 Y at 3.52 Å", "Sn": "4 Pd at 2.62 Å, 1 Sn at 2.75 Å and 4 Y at 3.46 Å [1 more Y at 4.05 Å]"}, "lowest_mixture_of_other_formulas": [{"formula": "YPdSn", "space_group": "Pnma", "share_of_atoms": 0.6, "formation_energy_eV_per_atom": -0.989, "structure_is_from": "the Materials Project"}, {"formula": "PdSn", "space_group": "Pnma", "share_of_atoms": 0.4, "formation_energy_eV_per_atom": -0.503, "structure_is_from": "the Materials Project"}], "energy_above_that_mixture_meV_per_atom": 104}, "notes_on_the_results": {"notes": ["Another structure of this formula, one built by analogy with a form of CePd₂Sn₂, in space group P4/nmm, lies 44 meV per atom below the crystal. That structure has a formation energy of −0.735 eV per atom and 21.6 Å³ per atom, and is listed with 10 atoms in its primitive cell. On its own mesh of k-points, that structure's gap is zero in r²SCAN.", "The relaxed crystal is itself among the listed phases, one built by analogy with a form of YPd₂Si₂.", "No lower state came from starting with parallel or opposed spins."]}, "run_times": {"relaxation_and_ground_state": ["The learned potential PET-MAD, first guess at the structure, which DFT may not use (5 atoms): 12 s on 4 vCPUs (AMD EPYC).", "r²SCAN single point, 8 runs: from 7 s (5 atoms, 288 k-points, spin-polarised, light settings) to 29 s (10 atoms, 144 k-points, spin-polarised, light settings) on 4 vCPUs (Intel Xeon), summing to 1.9 min.", "r²SCAN single point (10 atoms, 144 k-points, spin-polarised, light settings): 16 s on 16 vCPUs (Intel Xeon).", "r²SCAN relaxation (5 atoms, 400 k-points, 5 steps): 17 s on 4 vCPUs (Intel Xeon).", "r²SCAN single point with band energies (5 atoms, 400 k-points, bands at 184 k-points): 17 s on 4 vCPUs (Intel Xeon).", "r²SCAN single point with density of states (5 atoms, 243 k-points, 1,944-point k-mesh for the density of states): 23 s on 4 vCPUs (Intel Xeon).", "r²SCAN+SOC single point with density of states (5 atoms, 243 k-points, 1,944-point k-mesh for the density of states): 21 s on 16 vCPUs (Intel Xeon).", "Together these used 22 vCPU-minutes."]}}